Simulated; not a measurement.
{"formula": "Sr3CaSe4", "space_group": "P4/mmm", "property": "Seebeck coefficient against doping and temperature", "of": {"carriers": "holes"}, "method": {"name": "Boltzmann equation at a constant relaxation time, on HSE06's bands with spin–orbit coupling, as our own script fitted them to its levels and r²SCAN's", "program": "The DFT code and BoltzTraP2 26.3.1", "known_error": "In our only tests with gaps over 1 eV in r²SCAN, on three oxides and TiCoSb, whose gaps reach 2.2 eV, it fell short of all 14 measured coefficients, typically by a third. Our checks add no k-points between the lines that a note describes, so a value can occasionally be off by several times what they show, above all where many bands cross near an edge, as in a supercell."}, "notes": ["Each mass is that of one parabolic band with as many holes and the same conductivity or Seebeck coefficient.", "The values without an axis are for grains of all orientations side by side.", "While one sign of carrier conducts, the coefficient depends on how the relaxation time changes with energy, and not on its length. The second set of values has scattering in proportion to the density of states, which in doped crystals missed measurements by more, nearly always falling short, and sometimes had the wrong sign.", "Doping only moves the Fermi level in the static crystal's bands, which is crude at 10²¹ per cm³. Phonon drag and polarons are left out, and whether the crystal can be so doped or so heated isn't calculated.", "The remaining notes are on the crystal's structure and ground state.", "The gap in r²SCAN+rVV10 is typically 20 to 30% too narrow, by our tests."], "caution": "Some of these results are doubtful; see the notes after them.", "values": {"net_doping_per_cm3": [1e+18, 1e+19, 1e+20, 1e+21], "seebeck_coefficient_microvolt_per_K": {"300 K": [493, 298, 124, 33], "600 K": [585, 388, 199, 69], "900 K": [644, 446, 254, 106]}, "seebeck_coefficient_with_scattering_by_density_of_states_microvolt_per_K": {"300 K": [439, 246, 82, 3], "600 K": [528, 331, 145, 16], "900 K": [580, 382, 190, 36]}, "seebeck_coefficient_by_axis_microvolt_per_K": {"a": {"300 K": [492, 297, 125, 35], "600 K": [587, 390, 202, 72], "900 K": [647, 450, 258, 109]}, "c": {"300 K": [494, 298, 120, 27], "600 K": [580, 382, 192, 59], "900 K": [635, 437, 244, 95]}}, "conductivity_over_relaxation_time_1e18_per_ohm_m_s": {"300 K": [0.041, 0.41, 3.8, 26], "600 K": [0.036, 0.36, 3.5, 25], "900 K": [0.032, 0.32, 3.1, 24]}, "conductivity_over_relaxation_time_by_axis_1e18_per_ohm_m_s": {"a": {"300 K": [0.042, 0.42, 3.9, 28], "600 K": [0.038, 0.38, 3.6, 27], "900 K": [0.034, 0.34, 3.3, 26]}, "c": {"300 K": [0.039, 0.39, 3.6, 22], "600 K": [0.034, 0.34, 3.2, 21], "900 K": [0.029, 0.29, 2.7, 19]}}, "fermi_level_below_the_valence_band_top_eV": {"300 K": [-0.08, -0.02, 0.07, 0.3], "600 K": [-0.22, -0.1, 0.04, 0.28], "900 K": [-0.39, -0.21, -0.02, 0.26]}, "conductivity_mass_in_electron_masses": {"300 K": [0.69, 0.69, 0.73, 1.1], "600 K": [0.77, 0.78, 0.81, 1.1], "900 K": [0.88, 0.88, 0.91, 1.2]}, "seebeck_mass_in_electron_masses": {"300 K": [1.0, 1.0, 1.0, 1.1], "600 K": [1.0, 1.0, 1.0, 1.2], "900 K": [1.1, 1.1, 1.1, 1.3]}, "highest_power_factor_over_relaxation_time_1e10_W_per_m_K2_s": {"300 K": 5.9, "600 K": 15, "900 K": 27}, "doping_at_that_power_factor_per_cm3": {"300 K": 8e+19, "600 K": 2e+20, "900 K": 1e+21}, "seebeck_coefficient_at_that_power_factor_microvolt_per_K": {"300 K": 141, "600 K": 147, "900 K": 106}, "gap_of_these_bands_eV": 2.88}, "structure": {"cell": {"a": 4.364, "c": 12.317}, "sites": [["Sr", "1a", 0, 0, 0], ["Sr", "2h", 0.5, 0.5, 0.2532], ["Ca", "1b", 0, 0, 0.5], ["Se", "1c", 0.5, 0.5, 0], ["Se", "1d", 0.5, 0.5, 0.5], ["Se", "2g", 0, 0, 0.2561]], "relaxed_in": "r²SCAN+rVV10", "starting_structure": "a calculated one from the Open Quantum Materials Database"}, "ground_state": {"method": "r²SCAN+rVV10", "program": "dft", "energy_above_hull_meV_per_atom": 16, "magnetic_order": "none"}, "notes_on_the_results": {"notes": ["The bands are r²SCAN's, corrected by a fit to HSE06's own levels at 42 k-points. Near the edges the fit misses a point that is left out of it by about 2 meV, on average.", "The bands have a gap of 2.88 eV, against a gap of 2.46 eV in r²SCAN with spin–orbit coupling.", "The sums count the calculated bands' states within 1.2 eV of the band edges, with BoltzTraP2's limit on the Fermi function's argument (fd._FD_XMAX) set to 60. For the second set, our script finds the mean squared velocity at each energy in bins of 0.005 meV, on up to eight randomly shifted k-meshes.", "BoltzTraP2 interpolated the bands from 328 k-points that symmetry leaves distinct, and misses further points near the edges by about 1 meV. The crystal's lattice planes lie up to 12.3 Å apart, so each k-point near a band edge was put on a line of 12 across the zone, at right angles to those planes. As a check, the sums were repeated with lines of half as many, and with a Fourier series that is smoother from one line to the next, each time with other random shifts. That changes the given tables of Seebeck coefficients and conductivities by 3% or less, with a coefficient's size taken as at least 86 μV/K and at most 500.", "The highest power factor is sought among the dopings of 10¹⁷ to 10²¹ per cm³ that give the coefficient the carriers' own sign, and leave the Fermi level within 0.5 eV of the gap. At 900 K it is still rising at one of those limits."]}, "run_times": {"this_property": ["r²SCAN single point, 2 runs (8 atoms): 5 s (36 k-points) and 11 s (243 k-points) on 4 vCPUs (AMD EPYC).", "r²SCAN single point with band energies, 3 runs (8 atoms, 36 k-points): from 6 s (bands at 5 k-points) to 12 s (bands at 40 k-points) on 4 vCPUs (AMD EPYC), summing to 26 s.", "r²SCAN+SOC single point with band energies, 3 runs (8 atoms, 36 k-points): from 6 s (bands at 30 k-points) to 39 s (bands at 84 k-points) on 16 vCPUs, summing to 82 s.", "r²SCAN+SOC single point with band energies (8 atoms, 36 k-points, bands at 6 k-points): 28 s on 4 vCPUs (Intel Xeon).", "Gaussian-process model of a hybrid's correction to the bands, 3 runs: 1 s each on 4 vCPUs (AMD EPYC), summing to 3 s.", "HSE06+SOC single point with band energies, 2 runs (8 atoms, 16 k-points, light settings): 89 s (bands at 20 k-points) and 1.9 min (bands at 16 k-points) on 16 vCPUs (Intel Xeon).", "r²SCAN+SOC single point with band energies, 2 runs (8 atoms, 36 k-points, bands at 88 k-points): 23 s each on 16 vCPUs (Intel Xeon).", "BoltzTraP2, band interpolation and Boltzmann transport, 3 runs (8 atoms, 13 bands): from 17 s to 23 s (both of those: 328 irreducible k-points) on 4 vCPUs (AMD EPYC), summing to 62 s.", "Together these used 97 vCPU-minutes."]}}